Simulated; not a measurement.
{"formula": "HfZr2Mn8Al", "space_group": "P3m1", "property": "altermagnetism and spin splitting", "method": {"name": "r²SCAN", "program": "dft", "known_error": "Its classing of a given order agreed with a second analysis for all 137 antiferromagnets in our tests, so it is as sure as the calculated order and structure."}, "notes": ["The values leave out spin–orbit coupling.", "The remaining notes are on the crystal's structure and ground state.", "A non-collinear magnetic order, of which none was calculated, may be lower.", "r²SCAN can give a metal moments that are too large, or that the real one lacks, and can choose the wrong order.", "r²SCAN's large moments on Mn made several metals' volumes over 5% too large in our tests."], "caution": "The crystal's structure or ground state is in some doubt; see the notes after the results.", "values": {"is_altermagnet": false, "largest_spin_moment_within_a_sphere_μB": 3.23}, "structure": {"cell": {"a": 5.141, "c": 8.194}, "sites": [["Hf", "1a", 0, 0, 0], ["Zr", "1a", 0, 0, 0.3635], ["Zr", "1b", "1/3", "2/3", 0.5165], ["Mn", "1c", "2/3", "1/3", 0.4343], ["Mn", "1c", "2/3", "1/3", 0.9359], ["Mn", "3d", 0.4953, 0.5047, 0.183], ["Mn", "3d", 0.8379, 0.1621, 0.6915], ["Al", "1b", "1/3", "2/3", 0.8799]], "relaxed_in": "r²SCAN", "starting_structure": "a calculated one, made by putting other elements into a structure from the Materials Project or the Crystallography Open Database and relaxing it with the learned potential PET-OMat"}, "ground_state": {"method": "r²SCAN", "program": "dft", "energy_above_hull_meV_per_atom": 41, "magnetic_order": "antiferromagnetic"}, "notes_on_the_results": {"notes": ["In the calculated order, spins are opposed in 2/3 of the Mn3–Mn3 pairs at 2.50 Å and in 2/3 of the Mn4–Mn4 pairs at 2.50 Å. An element's sites are numbered as they come in the structure. The real crystal's pattern can be another.", "It isn't an altermagnet, since a translation takes one spin's atoms to the other's, which makes the two spins' bands the same at every k-point. None of the orders that were searched is one.", "The remaining notes are on the crystal's structure and ground state.", "In its magnetic order, a distortion strains the crystal by up to 1.4% and shifts atoms by up to 0.07 Å, which is averaged out in the structure that is given."]}}